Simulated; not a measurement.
{"formula": "La2Rh5Zn12", "space_group": "R-3m", "property": "relaxed structure and formation energy", "method": {"name": "r²SCAN", "program": "dft", "known_error": "On alloys and other crystals with few anions or none in our tests, it missed measured formation enthalpies by 0.05 eV per atom and volumes by 1.5% on average. Its competing phases and elements may have used any of our builds. Put on one zero, their energies agreed within 0.13 meV per atom in nine of ten, but about one magnetic run in fifty ended in another state."}, "notes": ["A learned potential took the relaxation's first steps, and DFT finished it. No distortion of lower symmetry was looked for, except any that an order of spins or orbitals brings, so the crystal may be unstable against one.", "The hull is built from a list of measured and predicted phases of these elements, in the same method. Most of those were relaxed by a learned potential and then loosely by DFT, which in a few left the potential's cell as it was.", "In our tests the cohesive energies of 22 transition metals missed by 0.4 eV per atom on average, and a compound carries its elements' errors in proportion.", "The states at the Fermi level are averaged over about 0.1 eV.", "A label such as Rh1 counts that element's sites, in the structure's order.", "The formation energy is relative to double hcp La, fcc Rh and hcp Zn.", "Our list of phases has no other structure of this formula, so none was compared."], "structure": {"cell": {"a": 9.072, "c": 13.016}, "sites": [["La", "6c", 0, 0, 0.3251], ["Rh", "6c", 0, 0, 0.1], ["Rh", "9d", 0.5, 0, 0.5], ["Zn", "18f", 0.2834, 0, 0], ["Zn", "18h", 0.1646, 0.8354, 0.1777]], "relaxed_in": "r²SCAN", "before_relaxation": {"source": "a calculated one from the Alexandria database", "space_group": "R-3m", "cell": {"a": 9.147, "c": 13.181}, "sites": [["La", "6c", 0, 0, 0.3232], ["Rh", "6c", 0, 0, 0.1006], ["Rh", "9d", 0.5, 0, 0.5], ["Zn", "18f", 0.2854, 0, 0], ["Zn", "18h", 0.166, 0.834, 0.1789]]}}, "values": {"formation_energy_eV_per_atom": -0.426, "energy_above_hull_meV_per_atom": 94, "cohesive_energy_eV_per_atom": 3.2, "band_gap_eV": 0.0, "states_at_fermi_level_per_eV_per_atom": 0.45, "unenhanced_sommerfeld_coefficient_mJ_per_K2_per_mol_of_atoms": 1.06, "density_g_per_cm3": 8.47, "volume_Å3_per_atom": 16.28, "magnetic_order": "none", "dimensions_of_bonding": 3, "is_polar": false, "nearest_neighbours_Å": {"Rh–Zn": 2.55, "Rh–Rh": 2.6, "La–Rh": 2.93}, "neighbours": {"La": "4 Rh (1 at 2.93 and 3 at 3.33 Å) and 15 Zn at 3.22 to 3.59 Å", "Rh1": "4 Rh (1 at 2.60 and 3 at 2.76 Å), 9 Zn (3 at 2.78 and 6 at 2.88 Å) and 1 La at 2.93 Å", "Rh2": "8 Zn (4 at 2.55 and 4 at 2.61 Å), 2 Rh at 2.76 Å and 2 La at 3.33 Å [icosahedron]", "Zn1": "4 Rh (2 at 2.55 and 2 at 2.88 Å), 6 Zn (2 at 2.57, 2 at 2.67 and 2 at 2.82 Å) and 2 La at 3.28 Å [distorted icosahedron]", "Zn2": "3 Rh (2 at 2.61 and 1 at 2.78 Å), 6 Zn (4 at 2.67 and 2 at 2.82 Å) and 3 La (1 at 3.22, 1 at 3.40 and 1 at 3.59 Å)"}, "lowest_mixture_of_other_formulas": [{"formula": "LaRh2Zn3", "space_group": "P6/mmm", "share_of_atoms": 0.549, "formation_energy_eV_per_atom": -0.65, "structure_is_from": "our own calculations"}, {"formula": "RhZn3", "space_group": "I4/mmm", "share_of_atoms": 0.32, "formation_energy_eV_per_atom": -0.386, "structure_is_from": "Alexandria"}, {"formula": "La2Zn17", "space_group": "R-3m", "share_of_atoms": 0.13, "formation_energy_eV_per_atom": -0.298, "structure_is_from": "the Materials Project"}], "energy_above_that_mixture_meV_per_atom": 94}, "notes_on_the_results": {"notes": ["No lower state came from starting with parallel or opposed spins."]}, "run_times": {"relaxation_and_ground_state": ["The learned potential PET-MAD, first guess at the structure, which DFT may not use (19 atoms): 12 s on 4 vCPUs (AMD EPYC).", "r²SCAN single point, 3 runs (19 atoms): from 22 s (108 k-points, light settings) to 32 s (32 k-points, spin-polarised) on 4 vCPUs (Intel Xeon), summing to 83 s.", "r²SCAN single point, 9 runs: from 7 s (19 atoms, 400 k-points) to 22 s (19 atoms, 108 k-points, spin-polarised, light settings) on 16 vCPUs, summing to 2.4 min.", "r²SCAN relaxation (19 atoms, 112 k-points, 6 steps): 8 s on 16 vCPUs (AMD EPYC).", "r²SCAN single point with band energies (19 atoms, 175 k-points, bands at 98 k-points): 24 s on 16 vCPUs (Intel Xeon).", "Together these used 53 vCPU-minutes."]}}